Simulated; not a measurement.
{"formula": "Li4RaP2", "space_group": "R-3m", "property": "refractive index and optical absorption", "method": {"name": "r²SCAN by independent particles, moved to HSE06's gap, without excitons, local fields, phonons or spin–orbit coupling", "program": "dft", "known_error": "In our tests on 54 crystals with direct gaps over 1.2 eV, it missed the refractive index measured below the gap by 3% on average, while Abbe numbers were about a quarter too high, and absorption near the edge was often only half the measured."}, "notes": ["The onsets share the error of HSE06's gap. In our tests on 150 semiconductors to which it gave 1 to 4 eV, HSE06 missed the measured gap by 0.3 eV on average, and was up to about 1 eV too narrow in ionic ones.", "The remaining notes are on the crystal's structure and ground state.", "Nearly all the compounds of Ra from which the hull is built are copies of like elements' compounds, so a missing competing phase is likelier than usual."], "structure": {"cell": {"a": 4.391, "c": 25.132}, "sites": [["Li", "6c", 0, 0, 0.1389], ["Li", "6c", 0, 0, 0.4367], ["Ra", "3a", 0, 0, 0], ["P", "6c", 0, 0, 0.2399]], "relaxed_in": "r²SCAN", "starting_structure": "a guess, made by putting other elements into another crystal's structure, with its cell estimated from like compounds, by learned potentials and a fit to DFT's volumes"}, "values": {"refractive_index_at_long_wavelengths": 2.69, "electronic_permittivity": 7.24, "refractive_index_at_589_nm": 3.33, "refractive_index_at_589_nm_by_polarisation": {"across c": 3.14, "along c": 3.68}, "birefringence_at_long_wavelengths": 0.233, "birefringence_at_589_nm": 0.548, "abbe_number": null, "onset_of_direct_absorption_at_1_per_μm_eV": 1.95, "onset_above_band_gap_eV": 0.64, "onset_of_direct_absorption_at_10_per_μm_eV": 2.06, "direct_absorption_at_589_nm_per_μm": 12, "efficiency_of_an_ideal_solar_cell_0.5_μm_thick_by_direct_absorption_percent": 15.2}, "ground_state": {"method": "r²SCAN", "program": "dft", "energy_above_hull_meV_per_atom": 0, "magnetic_order": "none"}, "notes_on_the_results": {"notes": ["Every transition is moved up by 0.24 eV, which makes the least direct gap 1.74 eV, as in HSE06. The band gap in HSE06 is 1.31 eV, and without phonons nothing is absorbed between the two.", "The transition across r²SCAN's least direct gap, at Γ, is weak: its Kane energy 2|p|²/m is 0.44 eV, as a mean over polarisations (0.66 across c and 0.00 along c). That is summed over the 2 transitions within about 0.03 eV of the lowest. The first transition at that point whose mean Kane energy is 1 eV or more lies 0.20 eV higher.", "The polarisations' onsets lie close together: their spread, from where one reaches 1 per μm to where all do, is 0.03 eV.", "Up to 9 eV, the mean ε₂, smoothed by 0.1 eV, has peaks of 6.0 at 2.7 eV, 9.1 at 4.3 eV and 11 at 5.7 eV.", "Light of 589 nm lies above the direct gap, so the index there is the real part of a complex one, which we haven't tested and which can change fast with the wavelength. The mean index doesn't rise from 656 nm to 486, where it is 3.25 and 3.24, so it has no Abbe number.", "Sunlight (AM1.5G) offers 35.7 mA/cm² above the band gap of 1.31 eV, of which a film 500 nm thick on a mirror, with no reflection at its front, absorbs 16.7 by direct transitions. With only the radiative loss of a perfect absorber with that gap, a film's efficiency would be 15.2%. With so indirect a gap a real film also absorbs with a phonon's help, as silicon does, and could be far more efficient.", "The remaining notes are on the crystal's structure and ground state.", "At its size, the gap in r²SCAN is typically 20 to 40% too narrow, by our tests, and can be under half the real one."]}, "run_times": {"this_property": ["HSE06 single point with band energies (7 atoms, 108 k-points, bands at 4 k-points): 12 s on 16 vCPUs (AMD EPYC).", "r²SCAN single point with independent-particle optics, 2 runs (7 atoms, 196 k-points): 6 s (1 k-point for the optics, 17 empty bands) and 1.8 min (33 empty bands, k·p interpolation between the k-points) on 4 vCPUs (AMD EPYC).", "Together these used 11 vCPU-minutes."]}}